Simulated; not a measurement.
{"formula": "CaWO4", "space_group": "I4_1/a", "property": "the elastic constants, and the bulk, shear and Young's moduli", "method": {"name": "small strains, starting from the crystal as relaxed in LDA", "program": "our DFT code", "run_in": "LDA", "as_run": ["Our DFT code strained the relaxed crystal, in LDA."], "by_quantity": ["elastic constant C₁₁, elastic constant C₁₂, elastic constant C₁₃, elastic constant C₃₃, elastic constant C₄₄, elastic constant C₆₆: LDA; from a calculation that gave no moduli"], "in_general": "The cell is strained slightly along each independent direction, its atoms are relaxed, and the elastic constants are read from the stresses, in the ground state's own method and magnetic order. The moduli are Hill's means for a dense polycrystal at 0 K. They say how a perfect crystal gives at first, and nothing of when it yields or breaks. Our DFT code, VASP or ABINIT gives the forces and stresses, and our own scripts fit the constants to them. Outside our DFT code they also relax the atoms, and they correct VASP's stress for its cutoff."}, "notes": ["Our DFT code strained the relaxed crystal, in LDA."], "values": {"bulk_modulus_in_GPa": null, "shear_modulus_in_GPa": null, "Young's_modulus_in_GPa": null}, "structure": {"origin_choice": 2, "cell": {"a": 5.152, "c": 11.016}, "sites": [["Ca", "4a", 0, 0.25, 0.125], ["W", "4b", 0, 0.25, 0.625], ["O", "16f", 0.162, 0.0091, 0.7136]], "relaxed_in": "LDA", "starting_structure": "a measured one from the Crystallography Open Database"}, "notes_on_the_results": {"notes": ["Elastic constants in GPa (atoms relaxed under strains of about 1%, x along a and y in the plane of a and b): C₁₁ = 164, C₁₂ = 87.4, C₁₃ = 52.4, C₃₃ = 148, C₄₄ = 31.0, C₆₆ = 29.6, C₁₆ = −33.6.", "Hill's mean would give a bulk modulus of 94.7 GPa and a shear modulus of 18.9 GPa. Those may be far off, and don't count as results, since a strain in the proportions ε₁ = 0.4, ε₂ = −0.4, ε₆ = 1 costs too little to tell whether the crystal is mechanically stable."]}, "run_times": {"this_calculation": ["Our DFT code, LDA relaxation in a fixed cell for the elastic constants, 3 runs (12 atoms, 128 k-points): from 15 s (1 step) to 85 s (7 steps) on 4 vCPUs (Intel Xeon), summing to 2.2 min.", "Our DFT code, LDA relaxation in a fixed cell for the elastic constants, 2 runs (12 atoms, 128 k-points, 6 steps): 14 to 33 s each on 16 vCPUs (Intel Xeon).", "Together these used 21 vCPU-minutes."]}}